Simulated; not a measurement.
{"formula": "Sc6GeC2S3", "space_group": "C2/m", "property": "relaxed structure and formation energy", "method": {"name": "r²SCAN", "program": "dft", "known_error": "On compounds other than oxides and halides in our tests, it missed measured formation enthalpies by 0.06 eV per atom and volumes by 1.6% on average. Its competing phases and elements may have used any of our builds. Put on one zero, their energies agreed within 0.13 meV per atom in nine of ten, but about one magnetic run in fifty ended in another state."}, "notes": ["A learned potential took the relaxation's first steps, and DFT finished it. No distortion of lower symmetry was looked for, except any that an order of spins or orbitals brings, so the crystal may be unstable against one.", "The hull is built from a list of measured and predicted phases of these elements, in the same method. Most of those were relaxed by a learned potential and then loosely by DFT, which in a few left the potential's cell as it was.", "In our tests the cohesive energies of 22 transition metals missed by 0.4 eV per atom on average, and a compound carries its elements' errors in proportion.", "The states at the Fermi level are averaged over about 0.1 eV.", "A label such as Sc1 counts that element's sites, in the structure's order.", "Our list of phases has no other structure of this formula, so none was compared."], "values": {"formation_energy_eV_per_atom": -1.485, "energy_above_hull_meV_per_atom": 69, "cohesive_energy_eV_per_atom": 5.83, "band_gap_eV": 0.0, "states_at_fermi_level_per_eV_per_atom": 0.12, "unenhanced_sommerfeld_coefficient_mJ_per_K2_per_mol_of_atoms": 0.28, "density_g_per_cm3": 3.83, "volume_Å3_per_atom": 16.7, "magnetic_order": "none", "dimensions_of_bonding": 3, "is_polar": false, "nearest_neighbours_Å": {"Sc–C": 2.31, "Sc–S": 2.53, "Sc–Ge": 2.6}, "neighbours": {"Sc1": "2 C at 2.39 Å, 3 S (1 at 2.54 and 2 at 2.78 Å), 1 Ge at 2.65 Å and 7 Sc at 3.20 to 3.53 Å", "Sc2": "3 C (1 at 2.31 and 2 at 2.38 Å), 3 S (2 at 2.70 and 1 at 2.76 Å) and 9 Sc at 3.17 to 3.53 Å [ScC₃S₃ octahedron, angles 81 to 96°]", "Sc3": "1 C at 2.37 Å, 3 S (2 at 2.53 and 1 at 2.80 Å), 2 Ge at 2.60 Å and 7 Sc at 3.38 to 3.63 Å", "Ge": "6 Sc (4 at 2.60 and 2 at 2.65 Å) [octahedron, angles 80 to 100°]", "C": "6 Sc at 2.31 to 2.39 Å", "S1": "6 Sc (4 at 2.53 and 2 at 2.76 Å)", "S2": "6 Sc at 2.54 to 2.80 Å"}, "shortest_distances_of_other_pairs_Å": {"Ge–Ge": 3.53}, "lowest_mixture_of_other_formulas": [{"formula": "Sc3CS2", "space_group": "C2/m", "share_of_atoms": 0.5, "formation_energy_eV_per_atom": -1.777, "structure_is_by_analogy": true}, {"formula": "Sc2CS", "space_group": "R-3m", "share_of_atoms": 0.333, "formation_energy_eV_per_atom": -1.551, "structure_is_from": "Alexandria"}, {"formula": "ScGe", "space_group": "Cmcm", "share_of_atoms": 0.167, "formation_energy_eV_per_atom": -0.895, "structure_is_from": "the Materials Project"}], "energy_above_that_mixture_meV_per_atom": 69}, "structure": {"cell": {"a": 15.865, "b": 3.529, "c": 7.379, "beta": 103.94}, "sites": [["Sc", "4i", 0.1715, 0, 0.1244], ["Sc", "4i", 0.1788, 0, 0.5622], ["Sc", "4i", 0.4825, 0, 0.7343], ["Ge", "2a", 0, 0, 0], ["C", "4i", 0.3285, 0, 0.6571], ["S", "2c", 0, 0, 0.5], ["S", "4i", 0.3356, 0, 0.1694]], "relaxed_in": "r²SCAN", "before_relaxation": {"source": "a calculated one from the Alexandria database", "space_group": "C2/m", "cell": {"a": 15.857, "b": 3.527, "c": 7.408, "beta": 103.6}, "sites": [["Sc", "4i", 0.1728, 0, 0.1263], ["Sc", "4i", 0.1784, 0, 0.5626], ["Sc", "4i", 0.4817, 0, 0.7318], ["Ge", "2a", 0, 0, 0], ["C", "4i", 0.3284, 0, 0.657], ["S", "2c", 0, 0, 0.5], ["S", "4i", 0.3367, 0, 0.1689]]}}, "notes_on_the_results": {"notes": ["Through its 2 C and 3 S, Sc1 shares edges with 8 Sc, and corners with 9 Sc (Sc–C/S–Sc 90 to 177°). Through its 3 C and 3 S, Sc2 shares edges with 12 Sc, and corners with 6 Sc (Sc–C/S–Sc 173 to 180°). Through its 1 C and 3 S, Sc3 shares edges with 5 Sc, and corners with 10 Sc (Sc–C/S–Sc 88 to 180°). That count leaves out Ge.", "The formation energy is relative to hcp Sc (ferromagnetic in r²SCAN, unlike the real metal; the moments lower that metal by about 40 meV per Sc atom), diamond Ge, graphite and orthorhombic S₈.", "No lower state came from starting with parallel spins."]}, "run_times": {"relaxation_and_ground_state": ["The learned potential PET-MAD, first guess at the structure, which DFT may not use (12 atoms): 9 s on 4 vCPUs (Intel Xeon).", "r²SCAN single point, 2 runs (12 atoms): 11 s (60 k-points, spin-polarised) and 11 s (160 k-points, light settings) on 4 vCPUs (AMD EPYC).", "r²SCAN single point, 3 runs (12 atoms): from 6 s (160 k-points, spin-polarised, light settings) to 16 s (525 k-points) on 16 vCPUs (AMD EPYC), summing to 30 s.", "r²SCAN relaxation (12 atoms, 192 k-points, 5 steps): 10 s on 16 vCPUs (AMD EPYC).", "r²SCAN single point with band energies (12 atoms, 240 k-points, bands at 333 k-points): 15 s on 16 vCPUs (AMD EPYC).", "Together these used 17 vCPU-minutes."]}}